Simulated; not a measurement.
{"formula": "Li3PdGa3O8", "space_group": "R-3m", "property": "refractive index and optical absorption", "method": {"name": "r²SCAN by independent particles, moved to HSE06's gap, without excitons, local fields, phonons or spin–orbit coupling", "program": "dft", "known_error": "In our tests on 54 crystals with direct gaps over 1.2 eV, it missed the refractive index measured below the gap by 3% on average, while Abbe numbers were about a quarter too high, and absorption near the edge was often only half the measured."}, "notes": ["If this gap lies between the filled and the empty d levels of Pd, excitations within that shell can absorb light far below it.", "The onsets share the error of HSE06's gap. We have no test on such crystals, and in our tests on nine compounds of Pd, Pt or Ir without moments, none an oxide, fluoride or chloride, HSE06 missed the measured gap by 0.3 eV on average, either way.", "Coordinates of k are in the reciprocal axes of the conventional cell.", "The remaining notes are on the crystal's structure and ground state.", "In our tests on compounds of Rh, Ir, Pd, Pt or Au with oxygen or a halogen, the gap in r²SCAN was typically 30 to 50% narrower than HSE06's, which may itself be too wide."], "structure": {"cell": {"a": 5.877, "c": 14.457}, "sites": [["Li", "9d", 0.5, 0, 0.5], ["Pd", "3a", 0, 0, 0], ["Ga", "9e", 0.5, 0, 0], ["O", "6c", 0, 0, 0.2589], ["O", "18h", 0.1658, 0.8342, 0.0728]], "relaxed_in": "r²SCAN", "starting_structure": "a guess, made by putting other elements into a known structure and scaling its cell"}, "values": {"refractive_index_at_long_wavelengths": 2.03, "electronic_permittivity": 4.12, "refractive_index_at_589_nm": 2.09, "refractive_index_at_589_nm_by_polarisation": {"across c": 2.14, "along c": 1.97}, "birefringence_at_long_wavelengths": 0.157, "birefringence_at_589_nm": 0.178, "abbe_number": 25, "onset_of_direct_absorption_at_1_per_μm_eV": 4.37, "onset_above_band_gap_eV": 0.71, "onset_of_direct_absorption_at_10_per_μm_eV": 4.75, "direct_absorption_at_589_nm_per_μm": 0, "efficiency_of_an_ideal_solar_cell_0.5_μm_thick_by_direct_absorption_percent": 0.0}, "ground_state": {"method": "r²SCAN", "program": "dft", "energy_above_hull_meV_per_atom": 45, "magnetic_order": "none"}, "notes_on_the_results": {"notes": ["Every transition is moved up by 1.36 eV, which makes the least direct gap 4.16 eV, as in HSE06. The band gap in HSE06 is 3.65 eV, and without phonons nothing is absorbed between the two.", "The transition across r²SCAN's least direct gap, at a point near k = (0.05, 0.43, 0.9), is forbidden or nearly so: its Kane energy 2|p|²/m is under 0.01 eV. The first transition at that point whose mean Kane energy is 1 eV or more lies 0.72 eV higher.", "Some polarisation reaches 1 per μm at 4.32 eV, and at 4.43 eV all of them do, a spread of 0.11 eV. By axis, it is first reached at 4.43 eV across c and 4.32 eV along c.", "Up to 11 eV, the mean ε₂, smoothed by 0.1 eV, has peaks of 6.6 at 5.8 eV and 2.4 at 9.9 eV."]}, "run_times": {"this_property": ["HSE06 single point with band energies (15 atoms, 4×4×4 k-mesh, bands at 1 k-point): 16 s on 16 vCPUs (Intel Xeon).", "r²SCAN single point with independent-particle optics (15 atoms, 5×5×5 k-mesh, 99 bands, k·p interpolation between the k-points): 61 s on 4 vCPUs (Intel Xeon).", "r²SCAN single point with independent-particle optics (15 atoms, 5×5×5 k-mesh, 1 k-point for the optics, 27 empty bands): 15 s on 4 vCPUs (Intel Xeon).", "Together these used 9.3 vCPU-minutes."]}}